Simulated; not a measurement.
{"formula": "TlTa(AsO4)2", "space_group": "P-3m1", "property": "refractive index and optical absorption", "method": {"name": "r²SCAN by independent particles, moved to HSE06's gap, without excitons, local fields, phonons or spin–orbit coupling", "program": "dft", "known_error": "In our tests on 54 crystals with direct gaps over 1.2 eV, it missed the refractive index measured below the gap by 3% on average, while Abbe numbers were about a quarter too high, and absorption near the edge was often only half the measured."}, "notes": ["If p, d or f levels of Tl form a band edge, spin–orbit coupling mixes them, which can brighten a weak or forbidden transition, though not one that parity forbids, and can shrink the spread between polarisations.", "The onsets share the error of HSE06's gap. In our tests on 35 oxides of early transition metals to which it gave over 4 eV, HSE06's gap was always wider than the measured one, mostly an edge of absorption, by 1.0 eV on average.", "The remaining notes are on the crystal's structure and ground state.", "In a wide-gap oxide of Ti, V, Nb, Ta, Mo or W, the gap in r²SCAN is typically 0 to 15% below the measured edge of absorption, by our tests."], "structure": {"cell": {"a": 5.423, "c": 8.033}, "sites": [["Tl", "1a", 0, 0, 0], ["Ta", "1b", 0, 0, 0.5], ["As", "2d", "1/3", "2/3", 0.2713], ["O", "2d", "1/3", "2/3", 0.0691], ["O", "6i", 0.1675, 0.8325, 0.3555]], "relaxed_in": "r²SCAN", "starting_structure": "a calculated one from the Alexandria database"}, "values": {"refractive_index_at_long_wavelengths": 1.82, "electronic_permittivity": 3.31, "refractive_index_at_589_nm": 1.86, "refractive_index_at_589_nm_by_polarisation": {"across c": 1.85, "along c": 1.88}, "birefringence_at_long_wavelengths": 0.038, "birefringence_at_589_nm": 0.037, "abbe_number": 31, "onset_of_direct_absorption_at_1_per_μm_eV": 5.0, "onset_above_band_gap_eV": 0.42, "onset_of_direct_absorption_at_10_per_μm_eV": 5.49, "direct_absorption_at_589_nm_per_μm": 0, "efficiency_of_an_ideal_solar_cell_0.5_μm_thick_by_direct_absorption_percent": 0.0}, "ground_state": {"method": "r²SCAN", "program": "dft", "energy_above_hull_meV_per_atom": 38, "magnetic_order": "none"}, "notes_on_the_results": {"notes": ["Every transition is moved up by 0.92 eV, which makes the least direct gap 4.96 eV, as in HSE06. The band gap in HSE06 is 4.58 eV, and without phonons nothing is absorbed between the two.", "The transition across r²SCAN's least direct gap, at A, is forbidden or nearly so: its Kane energy 2|p|²/m is under 0.01 eV. The first transition at that point whose mean Kane energy is 1 eV or more lies 1.30 eV higher.", "Some polarisation reaches 1 per μm at 4.97 eV, and at 5.10 eV all of them do, a spread of 0.13 eV. By axis, it is first reached at 5.10 eV across c and 4.97 eV along c.", "Up to 12 eV, the mean ε₂, smoothed by 0.1 eV, has peaks of 5.2 at 6.5 eV, 4.9 at 8.2 eV, 2.6 at 9.6 eV and 3.1 at 10.9 eV."]}, "run_times": {"this_property": ["HSE06 single point with band energies (12 atoms, 36 k-points, bands at 3 k-points): 33 s on 16 vCPUs (Intel Xeon).", "r²SCAN single point with independent-particle optics (12 atoms, 100 k-points, 99 bands, k·p interpolation between the k-points): 80 s on 4 vCPUs (Intel Xeon).", "r²SCAN single point with independent-particle optics (12 atoms, 100 k-points, 1 k-point for the optics, 29 empty bands): 18 s on 4 vCPUs (Intel Xeon).", "Together these used 15 vCPU-minutes."]}}